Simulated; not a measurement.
{"series": "the reactions of one O vacancy (at O218, a vacancy of O) in a stack of SiO₂ on the polar faces of GaN, by the reagent", "what_changes": "the reagent", "about": "These values are gathered from the members' own records, and the series may have further members that aren't given here. A pair of members is compared in the methods that have both. The methods disagree on it if two put it in opposite orders, each by more than any stated margin, and it's otherwise too close to tell if one is within that margin. Signs are counted likewise. A percentage is null where the mean size is within the margin. Agreement between methods doesn't show that they're right.", "quantities": [{"quantity": "the barrier from the start, in eV", "methods_and_checks": [{"for": ["H that leaves"], "about": "Plane-wave PAW DFT, with waves that fade out about a cutoff of 510 eV and end at 561, the one k-point (¼, ¼, ¼) and 0.01 eV of Gaussian smearing. A learned potential proposed each route, and r²SCAN and HSE06 each relaxed its ends and its elastic band, unless a member's note says otherwise. The other hybrids are single points on HSE06's path, and the other functionals on r²SCAN's. Each member has its own lowest route, so the partner atoms can differ, as well as what the series changes. A route has a start and an end. Each is this route's own local minimum, with the reactants or the products side by side, and their lowest form can lie well under it. Against 10 measured activation energies of H₂'s reaction with dangling bonds and of the H's loss, with zero-point terms, HSE06 was 0.35 eV off on average (16% of their size). That missed our marks, but beat predicting no change between like cases. The others' mean misses were: HISS 0.36 eV (17%), r²SCAN 0.39 eV (18%). At the Si and Ge of a channel, its barriers counted from H₂ in the gas were on average 0.33 eV too low (21%), and its energies to free an H atom 0.48 eV too high (18%). Some of the measured barriers count from H₂ dissolved in the oxide, which could move that first error by 0.1 eV (6%) either way. Those are all in Si, SiGe, SiC or SiO₂, and no other material's, passivant's or step's energy was checked."}, {"for": ["HF", "H₂", "H₂O", "an H atom"], "about": "Plane-wave PAW DFT, with waves that fade out about a cutoff of 510 eV and end at 561, the one k-point (¼, ¼, ¼) and 0.01 eV of Gaussian smearing. A learned potential proposed each route, and r²SCAN and HSE06 each relaxed its ends and its elastic band, unless a member's note says otherwise. The other hybrids are single points on HSE06's path, and the other functionals on r²SCAN's. Each member has its own lowest route, so the partner atoms can differ, as well as what the series changes. A route has a start and an end. Each is this route's own local minimum, with the reactants or the products side by side, and their lowest form can lie well under it. A site alone was relaxed once from the clean stack's structure, with no search for lower forms. Against 10 measured activation energies of H₂'s reaction with dangling bonds and of the H's loss, with zero-point terms, HSE06 was 0.35 eV off on average (16% of their size). That missed our marks, but beat predicting no change between like cases. The others' mean misses were: HISS 0.36 eV (17%), r²SCAN 0.39 eV (18%). At the Si and Ge of a channel, its barriers counted from H₂ in the gas were on average 0.33 eV too low (21%), and its energies to free an H atom 0.48 eV too high (18%). Some of the measured barriers count from H₂ dissolved in the oxide, which could move that first error by 0.1 eV (6%) either way. Those are all in Si, SiGe, SiC or SiO₂, and no other material's, passivant's or step's energy was checked."}], "members": [{"member": "H that leaves", "note": "The step is Si–H–Si → Si–Si + H on a nearby anion, in a cell of charge +1. In HSE06 the path passes a well of at least 0.39 eV, so it is more than one step, and only one of its tops was climbed. In r²SCAN the path passes a well of at least 0.40 eV, so it is more than one step, and only one of its tops was climbed. In r²SCAN another route's end, with the products placed otherwise, lies 0.42 eV under this one's, so the barrier from there is that much higher.", "HSE06": 1.98, "HISS": 2.24, "r²SCAN": 1.98}, {"member": "HF", "note": "The step is Si–Si + HF → Si–F + H–Si. In HSE06 and r²SCAN an atom over 5 Å away moves by over 0.4 Å between the ends, so the energies may include a change in the stack itself. The two paths differ in whether Ga137–O151 changes, so some of the functionals' spread may come from that.", "HSE06": 1.13, "HISS": 1.16, "r²SCAN": 1.09, "r²SCAN+rVV10": 1.11, "RPBE": 1.19}, {"member": "H₂", "note": "The step is Si–Si + H₂ → Si–H + H–Si. In HSE06 and r²SCAN an atom over 5 Å away moves by over 0.4 Å between the ends, so the energies may include a change in the stack itself. The two paths differ in whether Ga137–O151 changes, so some of the functionals' spread may come from that.", "HSE06": 1.97, "HISS": 2.03, "r²SCAN": 1.99, "r²SCAN+rVV10": 2.01, "RPBE": 2.15}, {"member": "H₂O", "note": "The step is Si–Si + H₂O → Si–OH + H–Si. In HSE06 and r²SCAN an atom over 5 Å away moves by over 0.4 Å between the ends, so the energies may include a change in the stack itself. The two paths differ in whether Ga137–O151 changes, so some of the functionals' spread may come from that.", "HSE06": 0.86, "HISS": 0.93, "r²SCAN": 0.95, "r²SCAN+rVV10": 0.98, "RPBE": 1.01}, {"member": "an H atom", "note": "The step is Si–Si + a free H atom → Si• + H–Si, or a bridge of H. In HSE06 the start lies under 0.03 eV below the top, and so is hardly a minimum. In r²SCAN the start reacted as it relaxed, so it was relaxed again with Si203–H267 held apart, at about a learned potential's distance. It is no minimum, and energies that count from it depend on that distance. In r²SCAN the program warned that the band's barrier is doubtful. In r²SCAN no point of the path is higher than its start, which stands for the top.", "HSE06": 0.01, "HISS": 0.02, "LC-ωPBE": 0.03, "r²SCAN": 0.0, "r²SCAN+rVV10": 0.0, "RPBE": 0.0}], "agreement": {"margin": 0.05, "all methods": {"on_each_member's_sign": {"agree": 4, "disagree": 0, "too_close_to_tell": 1}, "on_each_pair's_order": {"agree": 9, "disagree": 0, "too_close_to_tell": 1}}, "HISS against HSE06": {"on_each_member's_sign": {"agree": 4, "disagree": 0, "too_close_to_tell": 1}, "on_each_pair's_order": {"agree": 9, "disagree": 0, "too_close_to_tell": 1}, "mean_difference": 0.086, "mean_absolute_difference_as_percent_of_the_mean_size": 7.2, "mean_absolute_difference_in_changes_between_members_as_percent_of_their_mean_size": 10.7}, "r²SCAN against HSE06": {"on_each_member's_sign": {"agree": 4, "disagree": 0, "too_close_to_tell": 1}, "on_each_pair's_order": {"agree": 9, "disagree": 0, "too_close_to_tell": 1}, "mean_difference": 0.012, "mean_absolute_difference_as_percent_of_the_mean_size": 2.7, "mean_absolute_difference_in_changes_between_members_as_percent_of_their_mean_size": 5.7}, "r²SCAN+rVV10 against HSE06": {"on_each_member's_sign": {"agree": 3, "disagree": 0, "too_close_to_tell": 1}, "on_each_pair's_order": {"agree": 6, "disagree": 0}, "mean_difference": 0.0325, "mean_absolute_difference_as_percent_of_the_mean_size": 4.8, "mean_absolute_difference_in_changes_between_members_as_percent_of_their_mean_size": 7.6}, "RPBE against HSE06": {"on_each_member's_sign": {"agree": 3, "disagree": 0, "too_close_to_tell": 1}, "on_each_pair's_order": {"agree": 6, "disagree": 0}, "mean_difference": 0.095, "mean_absolute_difference_as_percent_of_the_mean_size": 10.1, "mean_absolute_difference_in_changes_between_members_as_percent_of_their_mean_size": 10.7}}}, {"quantity": "the reverse barrier, in eV", "methods_and_checks": [{"for": ["H that leaves"], "about": "Plane-wave PAW DFT, with waves that fade out about a cutoff of 510 eV and end at 561, the one k-point (¼, ¼, ¼) and 0.01 eV of Gaussian smearing. A learned potential proposed each route, and r²SCAN and HSE06 each relaxed its ends and its elastic band, unless a member's note says otherwise. The other hybrids are single points on HSE06's path, and the other functionals on r²SCAN's. Each member has its own lowest route, so the partner atoms can differ, as well as what the series changes. A route has a start and an end. Each is this route's own local minimum, with the reactants or the products side by side, and their lowest form can lie well under it. Against 10 measured activation energies of H₂'s reaction with dangling bonds and of the H's loss, with zero-point terms, HSE06 was 0.35 eV off on average (16% of their size). That missed our marks, but beat predicting no change between like cases. The others' mean misses were: HISS 0.36 eV (17%), r²SCAN 0.39 eV (18%). At the Si and Ge of a channel, its barriers counted from H₂ in the gas were on average 0.33 eV too low (21%), and its energies to free an H atom 0.48 eV too high (18%). Some of the measured barriers count from H₂ dissolved in the oxide, which could move that first error by 0.1 eV (6%) either way. Those are all in Si, SiGe, SiC or SiO₂, and no other material's, passivant's or step's energy was checked."}, {"for": ["HF", "H₂", "H₂O", "an H atom"], "about": "Plane-wave PAW DFT, with waves that fade out about a cutoff of 510 eV and end at 561, the one k-point (¼, ¼, ¼) and 0.01 eV of Gaussian smearing. A learned potential proposed each route, and r²SCAN and HSE06 each relaxed its ends and its elastic band, unless a member's note says otherwise. The other hybrids are single points on HSE06's path, and the other functionals on r²SCAN's. Each member has its own lowest route, so the partner atoms can differ, as well as what the series changes. A route has a start and an end. Each is this route's own local minimum, with the reactants or the products side by side, and their lowest form can lie well under it. A site alone was relaxed once from the clean stack's structure, with no search for lower forms. Against 10 measured activation energies of H₂'s reaction with dangling bonds and of the H's loss, with zero-point terms, HSE06 was 0.35 eV off on average (16% of their size). That missed our marks, but beat predicting no change between like cases. The others' mean misses were: HISS 0.36 eV (17%), r²SCAN 0.39 eV (18%). At the Si and Ge of a channel, its barriers counted from H₂ in the gas were on average 0.33 eV too low (21%), and its energies to free an H atom 0.48 eV too high (18%). Some of the measured barriers count from H₂ dissolved in the oxide, which could move that first error by 0.1 eV (6%) either way. Those are all in Si, SiGe, SiC or SiO₂, and no other material's, passivant's or step's energy was checked."}], "members": [{"member": "H that leaves", "note": "The step is Si–H–Si → Si–Si + H on a nearby anion, in a cell of charge +1. In HSE06 the path passes a well of at least 0.39 eV, so it is more than one step, and only one of its tops was climbed. In r²SCAN the path passes a well of at least 0.40 eV, so it is more than one step, and only one of its tops was climbed. In r²SCAN another route's end, with the products placed otherwise, lies 0.42 eV under this one's, so the barrier from there is that much higher.", "HSE06": 0.74, "HISS": 0.79, "r²SCAN": 0.63}, {"member": "HF", "note": "The step is Si–Si + HF → Si–F + H–Si. In HSE06 and r²SCAN an atom over 5 Å away moves by over 0.4 Å between the ends, so the energies may include a change in the stack itself. The two paths differ in whether Ga137–O151 changes, so some of the functionals' spread may come from that.", "HSE06": 4.06, "HISS": 4.32, "r²SCAN": 4.0, "r²SCAN+rVV10": 3.96, "RPBE": 3.89}, {"member": "H₂", "note": "The step is Si–Si + H₂ → Si–H + H–Si. In HSE06 and r²SCAN an atom over 5 Å away moves by over 0.4 Å between the ends, so the energies may include a change in the stack itself. The two paths differ in whether Ga137–O151 changes, so some of the functionals' spread may come from that.", "HSE06": 3.85, "HISS": 4.06, "r²SCAN": 3.77, "r²SCAN+rVV10": 3.75, "RPBE": 3.83}, {"member": "H₂O", "note": "The step is Si–Si + H₂O → Si–OH + H–Si. In HSE06 and r²SCAN an atom over 5 Å away moves by over 0.4 Å between the ends, so the energies may include a change in the stack itself. The two paths differ in whether Ga137–O151 changes, so some of the functionals' spread may come from that.", "HSE06": 3.53, "HISS": 3.77, "r²SCAN": 3.55, "r²SCAN+rVV10": 3.51, "RPBE": 3.49}, {"member": "an H atom", "note": "The step is Si–Si + a free H atom → Si• + H–Si, or a bridge of H. In HSE06 the start lies under 0.03 eV below the top, and so is hardly a minimum. In r²SCAN the start reacted as it relaxed, so it was relaxed again with Si203–H267 held apart, at about a learned potential's distance. It is no minimum, and energies that count from it depend on that distance. In r²SCAN the program warned that the band's barrier is doubtful. In r²SCAN no point of the path is higher than its start, which stands for the top.", "HSE06": 2.02, "HISS": 2.25, "LC-ωPBE": 2.13, "r²SCAN": 1.97, "r²SCAN+rVV10": 1.91, "RPBE": 1.63}], "agreement": {"margin": 0.05, "all methods": {"on_each_member's_sign": {"agree": 5, "disagree": 0}, "on_each_pair's_order": {"agree": 10, "disagree": 0}}, "HISS against HSE06": {"on_each_member's_sign": {"agree": 5, "disagree": 0}, "on_each_pair's_order": {"agree": 10, "disagree": 0}, "mean_difference": 0.198, "mean_absolute_difference_as_percent_of_the_mean_size": 7.0, "mean_absolute_difference_in_changes_between_members_as_percent_of_their_mean_size": 5.3}, "r²SCAN against HSE06": {"on_each_member's_sign": {"agree": 5, "disagree": 0}, "on_each_pair's_order": {"agree": 10, "disagree": 0}, "mean_difference": -0.056, "mean_absolute_difference_as_percent_of_the_mean_size": 2.3, "mean_absolute_difference_in_changes_between_members_as_percent_of_their_mean_size": 3.4}, "r²SCAN+rVV10 against HSE06": {"on_each_member's_sign": {"agree": 4, "disagree": 0}, "on_each_pair's_order": {"agree": 6, "disagree": 0}, "mean_difference": -0.0825, "mean_absolute_difference_as_percent_of_the_mean_size": 2.5, "mean_absolute_difference_in_changes_between_members_as_percent_of_their_mean_size": 4.2}, "RPBE against HSE06": {"on_each_member's_sign": {"agree": 4, "disagree": 0}, "on_each_pair's_order": {"agree": 6, "disagree": 0}, "mean_difference": -0.155, "mean_absolute_difference_as_percent_of_the_mean_size": 4.6, "mean_absolute_difference_in_changes_between_members_as_percent_of_their_mean_size": 19.3}}}, {"quantity": "the reaction energy, in eV", "methods_and_checks": [{"for": ["H that leaves"], "about": "Plane-wave PAW DFT, with waves that fade out about a cutoff of 510 eV and end at 561, the one k-point (¼, ¼, ¼) and 0.01 eV of Gaussian smearing. A learned potential proposed each route, and r²SCAN and HSE06 each relaxed its ends and its elastic band, unless a member's note says otherwise. The other hybrids are single points on HSE06's path, and the other functionals on r²SCAN's. Each member has its own lowest route, so the partner atoms can differ, as well as what the series changes. A route has a start and an end. Each is this route's own local minimum, with the reactants or the products side by side, and their lowest form can lie well under it. Against 10 measured activation energies of H₂'s reaction with dangling bonds and of the H's loss, with zero-point terms, HSE06 was 0.35 eV off on average (16% of their size). That missed our marks, but beat predicting no change between like cases. The others' mean misses were: HISS 0.36 eV (17%), r²SCAN 0.39 eV (18%). At the Si and Ge of a channel, its barriers counted from H₂ in the gas were on average 0.33 eV too low (21%), and its energies to free an H atom 0.48 eV too high (18%). Some of the measured barriers count from H₂ dissolved in the oxide, which could move that first error by 0.1 eV (6%) either way. Those are all in Si, SiGe, SiC or SiO₂, and no other material's, passivant's or step's energy was checked."}, {"for": ["HF", "H₂", "H₂O", "an H atom"], "about": "Plane-wave PAW DFT, with waves that fade out about a cutoff of 510 eV and end at 561, the one k-point (¼, ¼, ¼) and 0.01 eV of Gaussian smearing. A learned potential proposed each route, and r²SCAN and HSE06 each relaxed its ends and its elastic band, unless a member's note says otherwise. The other hybrids are single points on HSE06's path, and the other functionals on r²SCAN's. Each member has its own lowest route, so the partner atoms can differ, as well as what the series changes. A route has a start and an end. Each is this route's own local minimum, with the reactants or the products side by side, and their lowest form can lie well under it. A site alone was relaxed once from the clean stack's structure, with no search for lower forms. Against 10 measured activation energies of H₂'s reaction with dangling bonds and of the H's loss, with zero-point terms, HSE06 was 0.35 eV off on average (16% of their size). That missed our marks, but beat predicting no change between like cases. The others' mean misses were: HISS 0.36 eV (17%), r²SCAN 0.39 eV (18%). At the Si and Ge of a channel, its barriers counted from H₂ in the gas were on average 0.33 eV too low (21%), and its energies to free an H atom 0.48 eV too high (18%). Some of the measured barriers count from H₂ dissolved in the oxide, which could move that first error by 0.1 eV (6%) either way. Those are all in Si, SiGe, SiC or SiO₂, and no other material's, passivant's or step's energy was checked."}], "members": [{"member": "H that leaves", "note": "The step is Si–H–Si → Si–Si + H on a nearby anion, in a cell of charge +1. In HSE06 the path passes a well of at least 0.39 eV, so it is more than one step, and only one of its tops was climbed. In r²SCAN the path passes a well of at least 0.40 eV, so it is more than one step, and only one of its tops was climbed. In r²SCAN another route's end, with the products placed otherwise, lies 0.42 eV under this one's, so the barrier from there is that much higher.", "HSE06": 1.24, "HISS": 1.45, "r²SCAN": 1.35}, {"member": "HF", "note": "The step is Si–Si + HF → Si–F + H–Si. In HSE06 and r²SCAN an atom over 5 Å away moves by over 0.4 Å between the ends, so the energies may include a change in the stack itself. The two paths differ in whether Ga137–O151 changes, so some of the functionals' spread may come from that.", "HSE06": -2.93, "HISS": -3.16, "r²SCAN": -2.91, "r²SCAN+rVV10": -2.85, "RPBE": -2.69}, {"member": "H₂", "note": "The step is Si–Si + H₂ → Si–H + H–Si. In HSE06 and r²SCAN an atom over 5 Å away moves by over 0.4 Å between the ends, so the energies may include a change in the stack itself. The two paths differ in whether Ga137–O151 changes, so some of the functionals' spread may come from that.", "HSE06": -1.88, "HISS": -2.03, "r²SCAN": -1.78, "r²SCAN+rVV10": -1.73, "RPBE": -1.68}, {"member": "H₂O", "note": "The step is Si–Si + H₂O → Si–OH + H–Si. In HSE06 and r²SCAN an atom over 5 Å away moves by over 0.4 Å between the ends, so the energies may include a change in the stack itself. The two paths differ in whether Ga137–O151 changes, so some of the functionals' spread may come from that.", "HSE06": -2.66, "HISS": -2.85, "r²SCAN": -2.6, "r²SCAN+rVV10": -2.54, "RPBE": -2.48}, {"member": "an H atom", "note": "The step is Si–Si + a free H atom → Si• + H–Si, or a bridge of H. In HSE06 the start lies under 0.03 eV below the top, and so is hardly a minimum. In r²SCAN the start reacted as it relaxed, so it was relaxed again with Si203–H267 held apart, at about a learned potential's distance. It is no minimum, and energies that count from it depend on that distance. In r²SCAN the program warned that the band's barrier is doubtful. In r²SCAN no point of the path is higher than its start, which stands for the top.", "HSE06": -2.02, "HISS": -2.23, "LC-ωPBE": -2.1, "r²SCAN": -1.97, "r²SCAN+rVV10": -1.91, "RPBE": -1.63}], "agreement": {"margin": 0.05, "all methods": {"on_each_member's_sign": {"agree": 5, "disagree": 0}, "on_each_pair's_order": {"agree": 9, "disagree": 0, "too_close_to_tell": 1}}, "HISS against HSE06": {"on_each_member's_sign": {"agree": 5, "disagree": 0}, "on_each_pair's_order": {"agree": 10, "disagree": 0}, "mean_difference": -0.114, "mean_absolute_difference_as_percent_of_the_mean_size": 9.2, "mean_absolute_difference_in_changes_between_members_as_percent_of_their_mean_size": 10.3}, "r²SCAN against HSE06": {"on_each_member's_sign": {"agree": 5, "disagree": 0}, "on_each_pair's_order": {"agree": 10, "disagree": 0}, "mean_difference": 0.068, "mean_absolute_difference_as_percent_of_the_mean_size": 3.2, "mean_absolute_difference_in_changes_between_members_as_percent_of_their_mean_size": 2.5}, "r²SCAN+rVV10 against HSE06": {"on_each_member's_sign": {"agree": 4, "disagree": 0}, "on_each_pair's_order": {"agree": 6, "disagree": 0}, "mean_difference": 0.115, "mean_absolute_difference_as_percent_of_the_mean_size": 4.8, "mean_absolute_difference_in_changes_between_members_as_percent_of_their_mean_size": 5.8}, "RPBE against HSE06": {"on_each_member's_sign": {"agree": 4, "disagree": 0}, "on_each_pair's_order": {"agree": 5, "disagree": 0, "too_close_to_tell": 1}, "mean_difference": 0.253, "mean_absolute_difference_as_percent_of_the_mean_size": 10.6, "mean_absolute_difference_in_changes_between_members_as_percent_of_their_mean_size": 17.7}}}, {"quantity": "the top's height over the separated reactants, with the site neutral, any molecule in the gas and any carrier at the band edge of GaN, in eV", "methods_and_checks": ["Plane-wave PAW DFT, with waves that fade out about a cutoff of 510 eV and end at 561, the one k-point (¼, ¼, ¼) and 0.01 eV of Gaussian smearing. A learned potential proposed each route, and r²SCAN and HSE06 each relaxed its ends and its elastic band, unless a member's note says otherwise. The other hybrids are single points on HSE06's path, and the other functionals on r²SCAN's. Each member has its own lowest route, so the partner atoms can differ, as well as what the series changes. A route has a start and an end. Each is this route's own local minimum, with the reactants or the products side by side, and their lowest form can lie well under it. A site alone was relaxed once from the clean stack's structure, with no search for lower forms. Against 10 measured activation energies of H₂'s reaction with dangling bonds and of the H's loss, with zero-point terms, HSE06 was 0.35 eV off on average (16% of their size). That missed our marks, but beat predicting no change between like cases. The others' mean misses were: HISS 0.36 eV (17%), r²SCAN 0.39 eV (18%). At the Si and Ge of a channel, its barriers counted from H₂ in the gas were on average 0.33 eV too low (21%), and its energies to free an H atom 0.48 eV too high (18%). Some of the measured barriers count from H₂ dissolved in the oxide, which could move that first error by 0.1 eV (6%) either way. Those are all in Si, SiGe, SiC or SiO₂, and no other material's, passivant's or step's energy was checked."], "members": [{"member": "HF", "note": "The step is Si–Si + HF → Si–F + H–Si. In HSE06 and r²SCAN an atom over 5 Å away moves by over 0.4 Å between the ends, so the energies may include a change in the stack itself. The two paths differ in whether Ga137–O151 changes, so some of the functionals' spread may come from that.", "HSE06": 1.11, "HISS": 1.11, "r²SCAN": 0.86, "r²SCAN+rVV10": 0.71, "RPBE": 1.47}, {"member": "H₂", "note": "The step is Si–Si + H₂ → Si–H + H–Si. In HSE06 and r²SCAN an atom over 5 Å away moves by over 0.4 Å between the ends, so the energies may include a change in the stack itself. The two paths differ in whether Ga137–O151 changes, so some of the functionals' spread may come from that.", "HSE06": 2.09, "HISS": 2.11, "r²SCAN": 2.04, "r²SCAN+rVV10": 1.95, "RPBE": 2.5}, {"member": "H₂O", "note": "The step is Si–Si + H₂O → Si–OH + H–Si. In HSE06 and r²SCAN an atom over 5 Å away moves by over 0.4 Å between the ends, so the energies may include a change in the stack itself. The two paths differ in whether Ga137–O151 changes, so some of the functionals' spread may come from that.", "HSE06": 0.92, "HISS": 0.9, "r²SCAN": 0.75, "r²SCAN+rVV10": 0.55, "RPBE": 1.5}, {"member": "an H atom", "note": "The step is Si–Si + a free H atom → Si• + H–Si, or a bridge of H. In HSE06 the start lies under 0.03 eV below the top, and so is hardly a minimum. In r²SCAN the start reacted as it relaxed, so it was relaxed again with Si203–H267 held apart, at about a learned potential's distance. It is no minimum, and energies that count from it depend on that distance. In r²SCAN the program warned that the band's barrier is doubtful. In r²SCAN no point of the path is higher than its start, which stands for the top.", "HSE06": 0.07, "HISS": 0.07, "LC-ωPBE": 0.09, "r²SCAN": -0.09, "r²SCAN+rVV10": -0.17, "RPBE": 0.19}], "agreement": {"margin": 0.05, "all methods": {"on_each_member's_sign": {"agree": 3, "disagree": 1}, "on_each_pair's_order": {"agree": 5, "disagree": 0, "too_close_to_tell": 1}}, "HISS against HSE06": {"on_each_member's_sign": {"agree": 4, "disagree": 0}, "on_each_pair's_order": {"agree": 6, "disagree": 0}, "mean_difference": 0.0, "mean_absolute_difference_as_percent_of_the_mean_size": 1.0, "mean_absolute_difference_in_changes_between_members_as_percent_of_their_mean_size": 1.9}, "r²SCAN against HSE06": {"on_each_member's_sign": {"agree": 3, "disagree": 1}, "on_each_pair's_order": {"agree": 6, "disagree": 0}, "mean_difference": -0.158, "mean_absolute_difference_as_percent_of_the_mean_size": 15.0, "mean_absolute_difference_in_changes_between_members_as_percent_of_their_mean_size": 9.8}, "r²SCAN+rVV10 against HSE06": {"on_each_member's_sign": {"agree": 3, "disagree": 1}, "on_each_pair's_order": {"agree": 6, "disagree": 0}, "mean_difference": -0.288, "mean_absolute_difference_as_percent_of_the_mean_size": 27.4, "mean_absolute_difference_in_changes_between_members_as_percent_of_their_mean_size": 14.6}, "RPBE against HSE06": {"on_each_member's_sign": {"agree": 4, "disagree": 0}, "on_each_pair's_order": {"agree": 5, "disagree": 0, "too_close_to_tell": 1}, "mean_difference": 0.367, "mean_absolute_difference_as_percent_of_the_mean_size": 35.1, "mean_absolute_difference_in_changes_between_members_as_percent_of_their_mean_size": 22.9}}}]}